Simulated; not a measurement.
{"formula": "Ca2Ag5Zn4", "space_group": "Fmmm", "property": "Bader charges", "method": {"name": "r²SCAN, with Bader's analysis of the density", "program": "our DFT code", "known_error": "In our tests on over 100 crystals, our DFT code's and VASP's mean charges of an element differed by 0.01 e in the median, and by about 0.3 e at most, in perchlorates, where our DFT code's match a calculation with all the electrons."}, "notes": ["Sites are numbered by element in the order of the structure's list, and are given only where an element's atoms differ by 0.05 e or more.", "A Bader charge is not an oxidation state: in a salt it's usually smaller, and in an alloy it also counts how the atoms share the space.", "Our own script averages the atoms' charges, and gives any maximum of the density on a bond between two like atoms of a non-metal or metalloid to those atoms.", "Electrons between the atoms, as in an electride, count as an atom's unless the density has a maximum there."], "values": {"mean_charges_e": {"Ca": 1.44, "Ag": -0.52, "Zn": -0.07}, "charges_of_unlike_sites_e": {"Ag1": -0.45, "Ag2": -0.43, "Ag3": -0.64}, "mean_basin_volumes_Å3": {"Ca": 15.5, "Ag": 23.5, "Zn": 18.4}}, "structure": {"cell": {"a": 5.77, "b": 9.386, "c": 16.41}, "sites": [["Ca", "8i", 0, 0, 0.3654], ["Ag", "4a", 0, 0, 0], ["Ag", "8e", 0.25, 0.25, 0], ["Ag", "8f", 0.25, 0.25, 0.25], ["Zn", "16m", 0, 0.1512, 0.131]], "relaxed_in": "r²SCAN", "starting_structure": "a calculated one from the Alexandria database"}, "ground_state": {"method": "r²SCAN", "program": "our DFT code", "energy_above_hull_meV_per_atom": 58, "magnetic_order": "none"}, "run_times": {"this_property": ["Our DFT code, r²SCAN single point with Bader charges (11 atoms, 405 k-points): 69 s on 4 vCPUs (Intel Xeon)."]}}